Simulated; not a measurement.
{"fragment": "OH", "formula": "HO", "face": "NiSi(111)", "about": "Part of a network of reactions for the thermal atomic layer deposition of NiSi on itself. The slab was cut from the crystal at rev-vdW-DF2's lattice (a = 5.156, b = 3.364, c = 5.600 Å), and is 8.2 Å thick, with its lowest 57% of atoms held and Ni and Si outermost. In rev-vdW-DF2 it had the lowest surface energy, by only 1 to 3%, of 39 endings of 9 low-index faces that aren't polar, each in its smallest cell, at chemical potentials midway between those of the film's equilibria with its two neighbouring solids. In rev-vdW-DF2's tests of this slab with Cl, CO and an adatom, a finer k-mesh than the energies' moved an energy of adsorption by up to 0.01 eV (0.8%), a wider cell (where the site was the same) by 0.009 eV (0.7%), and more held layers by 0.03 eV (2.3%), where the percentages are of those energies' mean size.", "method": "Plane-wave PAW DFT. rev-vdW-DF2 made the structures and vibrations, from starts that learned potentials proposed, and r²SCAN+rVV10, optB88-vdW and RPBE are single points on those structures. optB88-vdW is close kin to rev-vdW-DF2, so their agreement shows little, and RPBE has no dispersion, so it binds large fragments too weakly. A star marks what is adsorbed. Each fragment is alone in its cell on a clean face, where a film that grows is crowded and rough. Energies are electronic, with no zero-point energy unless they say so. The slab is Ni42Si48, with its lowest 51 atoms held, in a cell of 1.16 nm² by 22.5 Å, with a dipole correction. Its k-mesh is 2×2 shifted for structures and 3×3 shifted for energies, which are extrapolated from a Gaussian smearing of 0.2 eV. Each energy had a search for lower electronic states. rev-vdW-DF2's also tested for a magnet, and the other methods have spin only where it found one. Free molecules and solids were relaxed in rev-vdW-DF2 too, in cells and meshes of their own, and each method has one cutoff for them and the slab. Atoms count as bonded within 1.22 times the sum of their covalent radii plus 0.1 Å, and hollows of different stacking aren't told apart. Wavenumbers are with the slab held still, so by the reduced mass the stretch of a bond to one of its atoms is too low, by up to about half where that atom is much the lighter.", "search": "The learned potential PET-MAD relaxed 32 starts, which were made by docking it at random sites. It then tried 16 changes to the lowest. Another learned potential relaxed 48 more starts. DFT relaxed 5 of the proposed structures.", "known_errors": ["Against 9 binding energies of H, O and small molecules on Ru, Rh and Ir, derived from measurements, the mean absolute error was 0.33 eV (29% of the mean size) in rev-vdW-DF2, 0.49 (43%) in r²SCAN+rVV10, 0.33 (29%) in optB88-vdW and 0.29 (25%) in RPBE. In rev-vdW-DF2, all of them were too strong. RPBE's error is mostly that of NH₃ and two alkanes, which it binds too weakly or not at all. In rev-vdW-DF2, 7 differences between them of over 0.2 eV (0.61 on average) were 25% off, and 100% had the right sign. So rev-vdW-DF2 missed our pass mark (0.2 eV and 25%, with differences under 50% off and 85% right in sign). Trends between faces are barely tested. No measured case had a halogen, a precursor or a large ligand, or was on Mo or a compound.", "A random 75 early fragments were searched again, about three times as hard and from another seed. In rev-vdW-DF2 that found a state over 0.1 eV lower (3% of a mean formation energy) in 6 of them, by at most 0.8 eV. The larger ones among them had had about 50 to 65 starts on PET-MAD, where later ones have 112."], "formation_energy_eV": {"reaction": "H2O(g) → OH* + 0.5 H2(g)", "rev-vdW-DF2": -1.39, "r²SCAN+rVV10": -1.57, "optB88-vdW": -1.45, "RPBE": -1.09, "range": "0.48 eV, 35% of their mean size (0.18 eV without RPBE)", "signs": "agree"}, "in_rev-vdW-DF2": {"bonded": "O to 1 Si", "bonds_to_the_slab_Å": {"O1–Si(s)": [1.66]}, "own_bonds_Å": {"O1–H2": 0.97}, "bader_charge_e": -0.81, "bader_charges_e": {"O1": -1.38, "H2": 0.57}, "work_function_eV": {"clean": 4.92, "with_it": 4.82}, "largest_move_of_a_slab_atom_Å": 0.09, "structure_Å": "O1 0.00 0.00 1.65; H2 0.01 -0.81 2.18; Si(s) 0.44 -0.14 0.05"}, "run_times": ["a search for a fragment's poses with the learned potential PET-MAD (92 atoms): 193 s on 16 vCPUs (AMD EPYC).", "relaxations with a learned potential, and not DFT (92 atoms): 7 s on one shared H100.", "rev-vdW-DF2 relaxation of a slab, 6 runs (90 to 92 atoms): 40 to 181 s each on 16 vCPUs (AMD EPYC).", "rev-vdW-DF2 single point on a slab, with a search for lower electronic states, 3 runs (90 to 92 atoms): 17 to 359 s each on 16 vCPUs (AMD EPYC).", "r²SCAN+rVV10 single point on a slab, with a search for lower electronic states, 2 runs (90 to 92 atoms): 106 to 189 s each on 16 vCPUs (AMD EPYC).", "optB88-vdW single point on a slab, with a search for lower electronic states, 2 runs (90 to 92 atoms): 37 to 55 s each on 16 vCPUs (AMD EPYC).", "RPBE single point on a slab, with a search for lower electronic states, 2 runs (90 to 92 atoms): 27 to 39 s each on 16 vCPUs (AMD EPYC).", "rev-vdW-DF2 force constants of an adsorbate by finite differences in the DFT code (92 atoms): 205 s on 16 vCPUs (AMD EPYC)."]}